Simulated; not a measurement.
{"formula": "KAlH2", "space_group": "Cmcm", "property": "refractive index and optical absorption", "method": {"name": "r²SCAN by independent particles, moved to HSE06's gap, without excitons, local fields, phonons or spin–orbit coupling", "program": "dft", "known_error": "In our tests on 54 crystals with direct gaps over 1.2 eV, it missed the refractive index measured below the gap by 3% on average, while Abbe numbers were about a quarter too high, and absorption near the edge was often only half the measured."}, "notes": ["The onsets share the error of HSE06's gap. In our tests on 150 semiconductors to which it gave 1 to 4 eV, HSE06 missed the measured gap by 0.3 eV on average, and was up to about 1 eV too narrow in ionic ones.", "The remaining notes are on the crystal's structure and ground state.", "The gap in r²SCAN is typically 20 to 30% too narrow, by our tests."], "structure": {"cell": {"a": 5.435, "b": 12.145, "c": 4.678}, "sites": [["K", "4c", 0, 0.1527, 0.25], ["Al", "4c", 0, 0.4472, 0.25], ["H", "8g", 0.2327, 0.3575, 0.25]], "relaxed_in": "r²SCAN", "starting_structure": "a calculated one from the Open Quantum Materials Database"}, "values": {"refractive_index_at_long_wavelengths": 2.19, "electronic_permittivity": 4.93, "refractive_index_at_589_nm": 2.74, "refractive_index_at_589_nm_by_polarisation": {"along a": 2.01, "along b": 2.07, "along c": 4.14}, "birefringence_at_long_wavelengths": 0.835, "birefringence_at_589_nm": 2.132, "abbe_number": null, "onset_of_direct_absorption_at_1_per_μm_eV": 1.77, "onset_above_band_gap_eV": 0.01, "onset_of_direct_absorption_at_10_per_μm_eV": 1.91, "direct_absorption_at_589_nm_per_μm": 17, "efficiency_of_an_ideal_solar_cell_0.5_μm_thick_by_direct_absorption_percent": 27.3}, "ground_state": {"method": "r²SCAN", "program": "dft", "energy_above_hull_meV_per_atom": 10, "magnetic_order": "none"}, "notes_on_the_results": {"notes": ["Every transition is moved up by 0.36 eV, which makes the least direct gap 1.77 eV, as in HSE06. That is also its band gap.", "The transition across r²SCAN's least direct gap, at Γ, is allowed: its Kane energy 2|p|²/m is 3.54 eV, as a mean over polarisations (0.00 along a, 0.00 along b and 11 along c).", "Some polarisation reaches 1 per μm at 1.77 eV, and at 3.84 eV all of them do, a spread of 2.07 eV. By axis, it is first reached at 3.84 eV along a, 2.88 eV along b and 1.77 eV along c.", "Up to 9 eV, the mean ε₂, smoothed by 0.1 eV, has peaks of 6.2 at 2.1 eV, 6.1 at 4.4 eV and 5.8 at 6.1 eV.", "Light of 589 nm lies above the direct gap, so the index there is the real part of a complex one, which we haven't tested and which can change fast with the wavelength. The mean index doesn't rise from 656 nm to 486, where it is 3.04 and 2.23, so it has no Abbe number.", "The mean indices, the absorption, its onsets and the efficiency are from n and k averaged over the three principal polarisations, whose permittivities are the eigenvalues of the complex tensor. The electronic permittivity is the mean of those eigenvalues in the static limit, and so needn't be the mean index squared. At 589 nm the three polarisations have indices of 2.01, 2.07 and 4.14, and coefficients 4πk/λ of 0.03, 0.03 and 51 per μm. Where the polarisations differ much, a real film or powder can be far from their mean, depending on its grains' size and orientation.", "Sunlight (AM1.5G) offers 20.6 mA/cm² above the band gap of 1.77 eV, of which a film 500 nm thick on a mirror, with no reflection at its front, absorbs 20.2. With only the radiative loss of a perfect absorber with that gap, a film's efficiency would be 27.3%."]}, "run_times": {"this_property": ["HSE06 single point with band energies (8 atoms, 90 k-points, bands at 4 k-points): 8 s on 16 vCPUs (AMD EPYC).", "r²SCAN single point with independent-particle optics (8 atoms, 120 k-points, 60-point k-mesh for the optics, 45 bands, k·p interpolation between the k-points): 13 s on 4 vCPUs (AMD EPYC).", "r²SCAN single point with independent-particle optics (8 atoms, 120 k-points, 1 k-point for the optics, 12 empty bands): 4 s on 4 vCPUs (AMD EPYC).", "Together these used 3.3 vCPU-minutes."]}}